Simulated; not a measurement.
{"material": "amorphous SiO₂/largely crystalline HfO₂ with an oxide layer of 75% C and 25% La", "family": "dipole layers between amorphous silica and largely crystalline hafnia", "design": {"dopant": "La", "codopant": "C", "share": 75}, "added_cations_1e14_per_cm2": {"C": 5.44, "La": 1.81}, "method": "Learned potentials made this structure. NEP89 quenched the two films, and PET-MAD relaxed them, and then, with every mass set to 25 u, melted the middle of the stack at 5000 K, held it at 3200 K for 4.5 ps, cooled it to 1400 K in 9 ps and then to 100 K, and relaxed it. r²SCAN at 500 eV (PAW, Γ point, dipole correction) then relaxed it for up to 12 steps, towards 0.12 eV/Å. Atoms tagged 0 stayed where the potentials put them, and those tagged 2 moved as one body. The undoped stacks' and crystalline oxides' values were calculated beforehand in the DFT code, with the same PAW files. A threshold shift is the vacuum step of a blank, which is the same stack with a layer of HfO₂, less this stack's. In trials with C alone, no chain of bonds joined the silica to the hafnia in 12 of 16 cells. The shift of such a cell is that of two separate faces with the oxide between them, and not of a bonded gate stack. About half of the carbon was free CO₂.", "check_against_measurements": "This method missed its check: for six elements, differences between mean shifts were 0.32 V off, where 0.25 was allowed and predicting no change gives 0.44. That supports a large change's direction, and not its size. The other quantities are unchecked.", "limits": "There is no silicon channel, gate metal or fixed charge, and the layer was put at the interface by hand. The potentials have no explicit long-range electrostatics. PET-MAD's energies favour large dipoles more than r²SCAN's do, so it probably exaggerates differences between layers. The slab's free faces can set its gap. The melt's height is fixed by an assumed volume for each oxide, which the added thickness mostly repeats.", "note": "This is one small glass. Its step scatters from glass to glass by 0.6 to 1.2 V, depending on the layer, so only the mean of many is a prediction. A state's shares are as the DFT code divides it among the atoms, and another division would give other shares.", "zero_of_the_shifts": "The blank only adds HfO₂ to HfO₂, which should shift nothing, yet its vacuum step lies 0.26 ± 0.05 V from that of the stack with no layer, for an unknown cause. So the zero of these shifts is unsure by about that much, and those from the blank were mostly more negative than the measured ones.", "r2SCAN": {"vacuum_step_hafnia_less_silica_eV": 1.128, "slab_gap_eV": 3.102, "highest_filled_state_shares": {"O": 0.95, "Si": 0.0, "Hf": 0.05, "C": 0.0, "La": 0.0}, "lowest_empty_state_shares": {"O": 0.69, "Si": 0.29, "Hf": 0.0, "C": 0.01, "La": 0.0}, "threshold_shift_V": -1.924, "largest_force_left_eV_per_angstrom": 0.825, "dopants": {"C": {"effective_coordination_number": 2.28, "oxygen_bond_angstrom": 1.202, "share_of_its_oxygens_on_Si": 0.0, "share_of_its_oxygens_on_Hf": 0.21}, "La": {"effective_coordination_number": 4.95, "oxygen_bond_angstrom": 2.367, "share_of_its_oxygens_on_Si": 0.0, "share_of_its_oxygens_on_Hf": 0.73}}, "Si_O_Si_bridges": 48, "oxygens_on_one_Si": 0, "O_O_bonds": 0}, "structure_from_the_learned_potentials": {"cell_angstrom": [10.5, 10.5, 30.0], "elements": "O Si O O Si O O O Si O O O Si Si O O Si O O Si Si Si O O O O O O O Si Si O O Si O Si Si O Si O O O O O O O Si O O Si O Si O Si O Si O O O Si O O O Si O O Si Si O O O O O O Hf O O Hf O Hf O Hf O O Hf O O O O O O Hf O O Hf Hf O O Hf O Hf O O O O O O Hf Hf Hf O Hf O Hf Hf O Hf O O O O Hf O O O Hf Hf O O Hf O O O Hf O O Hf O O O Hf O O O O C O O O La O C C O O O O O C La O O O O C C O", "tags": "11101001111001111000000001101101110011010000100011111010011010010000101122212222121121212211212111112211211111222112112211221221122212111222122111111111111111111111111", "positions_angstrom": [[0.399, 8.425, 12.361], [9.702, 9.475, 11.98], [5.979, 6.192, 9.072], [5.727, 4.44, 7.293], [4.115, 8.202, 11.655], [9.86, 3.636, 5.893], [4.069, 10.345, 7.632], [7.533, 7.884, 10.415], [0.715, 1.565, 11.825], [6.869, 3.91, 9.689], [5.614, 8.016, 12.321], [3.89, 1.062, 5.289], [5.192, 7.603, 6.077], [6.15, 1.195, 10.852], [0.957, 4.668, 9.935], [3.241, 5.715, 9.068], [1.644, 5.96, 9.19], [2.062, 2.992, 5.642], [9.553, 6.292, 6.051], [6.739, 4.906, 8.45], [4.602, 10.347, 6.086], [10.162, 10.208, 6.519], [0.714, 2.523, 7.829], [4.682, 3.587, 5.205], [3.867, 2.398, 7.548], [8.272, 9.011, 12.649], [2.236, 1.293, 12.289], [0.279, 1.008, 5.722], [8.952, 2.357, 9.169], [8.503, 8.652, 9.344], [3.622, 2.554, 5.928], [1.354, 7.23, 10.186], [4.852, 1.564, 11.778], [6.962, 8.72, 11.691], [6.201, 0.14, 6.254], [4.479, 6.776, 8.921], [1.304, 7.216, 11.798], [0.608, 1.414, 10.232], [4.22, 1.172, 8.574], [3.208, 0.982, 9.83], [7.399, 4.626, 5.317], [4.439, 8.884, 5.379], [8.222, 4.952, 7.764], [5.248, 6.187, 5.282], [5.686, 1.353, 9.288], [1.017, 6.368, 7.758], [5.783, 4.693, 5.7], [9.318, 7.638, 8.387], [0.65, 5.773, 12.256], [0.169, 4.476, 11.359], [3.633, 9.717, 11.812], [3.479, 0.766, 11.419], [10.191, 0.465, 12.465], [8.778, 4.847, 6.217], [6.488, 10.154, 11.131], [7.301, 9.563, 6.757], [8.658, 9.953, 5.978], [0.499, 3.13, 12.211], [2.876, 7.313, 12.34], [10.303, 7.266, 7.142], [7.445, 2.074, 11.286], [10.142, 0.188, 8.073], [4.367, 7.405, 7.447], [8.146, 3.173, 10.31], [7.586, 9.566, 8.359], [0.325, 8.695, 6.488], [10.347, 1.604, 8.84], [0.586, 2.57, 6.214], [9.08, 4.286, 11.051], [6.732, 8.081, 6.354], [9.484, 9.49, 10.362], [4.262, 7.872, 10.087], [8.767, 9.407, 22.781], [5.268, 6.684, 22.98], [1.769, 8.158, 24.366], [7.044, 0.012, 21.182], [3.51, 1.762, 24.789], [0.015, 0.322, 23.259], [5.261, 4.155, 22.783], [0.015, 5.571, 23.266], [8.534, 3.731, 15.042], [5.27, 8.157, 24.37], [3.625, 5.32, 21.136], [6.984, 4.892, 13.767], [7.016, 0.32, 23.267], [1.753, 5.232, 19.276], [7.014, 1.76, 24.795], [8.5, 6.542, 16.479], [0.018, 9.453, 24.733], [1.766, 6.684, 22.978], [10.481, 5.281, 21.15], [8.761, 3.938, 20.66], [1.765, 1.434, 22.974], [8.774, 2.481, 19.159], [8.762, 2.907, 24.37], [1.672, 9.127, 20.707], [3.435, 0.073, 20.984], [3.602, 5.589, 17.232], [7.073, 1.313, 19.574], [6.857, 8.072, 20.407], [1.762, 2.906, 24.367], [7.021, 9.454, 24.743], [6.26, 9.791, 15.873], [7.023, 2.72, 21.02], [3.518, 7.014, 24.789], [8.749, 0.016, 19.22], [3.579, 2.826, 20.891], [5.345, 3.919, 20.684], [10.476, 1.29, 19.509], [3.337, 6.541, 19.527], [0.014, 1.759, 24.791], [3.516, 5.571, 23.265], [8.767, 6.684, 22.979], [3.685, 1.374, 19.338], [1.776, 3.791, 20.686], [8.765, 1.437, 22.977], [0.015, 6.498, 19.428], [9.032, 7.832, 18.989], [3.52, 9.456, 24.741], [0.019, 7.011, 24.794], [0.015, 2.741, 20.946], [8.704, 9.067, 20.595], [5.273, 9.404, 22.785], [5.266, 1.433, 22.981], [6.981, 5.241, 21.003], [8.769, 8.158, 24.367], [7.015, 5.569, 23.268], [8.975, 5.177, 19.087], [3.458, 7.989, 20.967], [3.515, 0.32, 23.264], [7.006, 4.202, 24.744], [1.772, 9.405, 22.78], [1.778, 2.334, 19.165], [5.262, 2.908, 24.369], [5.419, 0.061, 19.256], [3.487, 0.53, 17.499], [2.848, 9.208, 17.698], [8.756, 4.156, 22.786], [7.02, 7.01, 24.795], [1.762, 4.155, 22.784], [5.201, 9.161, 20.635], [0.008, 4.202, 24.74], [3.511, 4.205, 24.741], [7.036, 1.103, 17.088], [3.577, 4.756, 13.834], [7.761, 4.331, 14.419], [5.764, 5.067, 16.821], [0.03, 7.968, 20.945], [4.988, 5.278, 18.913], [1.961, 6.313, 15.517], [4.59, 4.772, 11.749], [0.61, 2.542, 16.472], [9.717, 6.451, 16.223], [1.476, 10.227, 18.993], [1.169, 3.421, 15.967], [2.432, 8.342, 16.014], [10.177, 6.435, 15.023], [1.764, 7.756, 18.974], [6.633, 0.191, 16.486], [7.226, 6.555, 18.562], [4.379, 8.142, 18.582], [0.054, 0.05, 21.132], [0.049, 1.657, 16.962], [0.149, 6.344, 17.171], [4.1, 4.762, 12.791], [4.795, 5.25, 17.542], [5.371, 2.567, 19.092]]}, "structure_after_r2SCAN": {"cell_angstrom": [10.5, 10.5, 30.0], "elements": "O Si O O Si O O O Si O O O Si Si O O Si O O Si Si Si O O O O O O O Si Si O O Si O Si Si O Si O O O O O O O Si O O Si O Si O Si O Si O O O Si O O O Si O O Si Si O O O O O O Hf O O Hf O Hf O Hf O O Hf O O O O O O Hf O O Hf Hf O O Hf O Hf O O O O O O Hf Hf Hf O Hf O Hf Hf O Hf O O O O Hf O O O Hf Hf O O Hf O O O Hf O O Hf O O O Hf O O O O C O O O La O C C O O O O O C La O O O O C C O", "tags": "11101001111001111000000001101101110011010000100011111010011010010000101122212222121121212211212111112211211111222112112211221221122212111222122111111111111111111111111", "positions_angstrom": [[0.401, 8.414, 12.349], [9.71, 9.467, 11.983], [5.979, 6.19, 9.058], [5.727, 4.44, 7.293], [4.128, 8.174, 11.645], [9.86, 3.636, 5.893], [4.069, 10.345, 7.632], [7.551, 7.857, 10.403], [0.716, 1.566, 11.833], [6.867, 3.893, 9.667], [5.628, 8.002, 12.3], [3.89, 1.062, 5.289], [5.192, 7.603, 6.077], [6.163, 1.164, 10.831], [0.966, 4.658, 9.935], [3.235, 5.723, 9.061], [1.636, 5.964, 9.201], [2.062, 2.992, 5.642], [9.553, 6.292, 6.051], [6.739, 4.906, 8.45], [4.602, 10.347, 6.086], [10.162, 10.208, 6.519], [0.714, 2.523, 7.829], [4.682, 3.587, 5.205], [3.867, 2.398, 7.548], [8.274, 9.005, 12.634], [2.243, 1.29, 12.255], [0.279, 1.008, 5.722], [8.941, 2.347, 9.126], [8.507, 8.651, 9.35], [3.622, 2.554, 5.928], [1.312, 7.212, 10.198], [4.868, 1.515, 11.76], [6.971, 8.697, 11.679], [6.201, 0.14, 6.254], [4.479, 6.776, 8.921], [1.325, 7.206, 11.821], [0.595, 1.442, 10.236], [4.22, 1.172, 8.574], [3.21, 0.96, 9.821], [7.399, 4.626, 5.317], [4.439, 8.884, 5.379], [8.222, 4.952, 7.764], [5.248, 6.187, 5.282], [5.691, 1.341, 9.266], [1.017, 6.368, 7.758], [5.783, 4.693, 5.7], [9.318, 7.638, 8.387], [0.664, 5.746, 12.265], [0.163, 4.462, 11.353], [3.625, 9.686, 11.801], [3.487, 0.733, 11.415], [10.2, 0.457, 12.458], [8.778, 4.847, 6.217], [6.502, 10.119, 11.077], [7.301, 9.563, 6.757], [8.658, 9.953, 5.978], [0.519, 3.138, 12.239], [2.904, 7.264, 12.262], [10.303, 7.266, 7.142], [7.464, 2.034, 11.243], [10.142, 0.188, 8.073], [4.367, 7.405, 7.447], [8.142, 3.154, 10.286], [7.586, 9.566, 8.359], [0.325, 8.695, 6.488], [10.347, 1.604, 8.84], [0.586, 2.57, 6.214], [9.093, 4.26, 11.004], [6.732, 8.081, 6.354], [9.488, 9.49, 10.359], [4.291, 7.892, 10.061], [7.893, 7.888, 22.09], [4.394, 5.166, 22.289], [0.895, 6.64, 23.675], [6.172, -1.489, 20.481], [2.636, 0.244, 24.099], [-0.86, -1.197, 22.569], [4.387, 2.636, 22.092], [-0.859, 4.052, 22.576], [7.544, 2.191, 14.925], [4.396, 6.639, 23.68], [2.741, 3.802, 20.442], [6.282, 3.549, 13.516], [6.142, -1.198, 22.576], [0.881, 3.736, 18.578], [6.14, 0.241, 24.104], [7.566, 4.974, 15.795], [-0.856, 7.935, 24.042], [0.892, 5.165, 22.287], [9.619, 3.762, 20.457], [7.897, 2.421, 19.97], [0.89, -0.084, 22.283], [7.904, 0.982, 18.447], [7.888, 1.388, 23.68], [0.795, 7.627, 20.021], [2.567, -1.432, 20.265], [2.766, 4.206, 16.572], [6.208, -0.182, 18.892], [5.962, 6.596, 19.694], [0.888, 1.387, 23.676], [6.147, 7.935, 24.052], [4.724, 8.026, 15.553], [6.159, 1.209, 20.327], [2.643, 5.496, 24.099], [7.865, -1.486, 18.516], [2.698, 1.317, 20.185], [4.472, 2.408, 20.008], [9.605, -0.217, 18.79], [2.459, 5.045, 18.848], [-0.86, 0.241, 24.1], [2.642, 4.052, 22.574], [7.893, 5.166, 22.288], [2.824, -0.106, 18.638], [0.899, 2.3, 19.992], [7.891, -0.082, 22.287], [-0.865, 4.999, 18.754], [8.154, 6.337, 18.321], [2.646, 7.938, 24.05], [-0.855, 5.493, 24.103], [-0.854, 1.228, 20.253], [7.825, 7.574, 19.909], [4.399, 7.886, 22.094], [4.392, -0.086, 22.29], [6.098, 3.737, 20.289], [7.895, 6.639, 23.677], [6.141, 4.051, 22.577], [8.095, 3.682, 18.416], [2.564, 6.478, 20.31], [2.641, -1.198, 22.573], [6.131, 2.684, 24.054], [0.898, 7.887, 22.089], [0.9, 0.863, 18.446], [4.388, 1.39, 23.678], [4.554, -1.425, 18.536], [2.572, -0.928, 16.795], [1.956, 7.735, 17.016], [7.882, 2.638, 22.096], [6.145, 5.492, 24.104], [0.888, 2.636, 22.093], [4.299, 7.673, 19.935], [-0.867, 2.684, 24.05], [2.637, 2.687, 24.05], [5.859, -0.551, 16.24], [3.331, 4.253, 13.445], [6.913, 2.896, 14.248], [4.865, 3.498, 16.152], [-0.833, 6.458, 20.267], [4.113, 3.77, 18.245], [1.037, 4.803, 14.964], [4.54, 4.503, 11.472], [0.137, 1.034, 15.976], [8.776, 4.822, 15.561], [0.589, 8.733, 18.3], [0.819, 1.912, 15.627], [1.518, 6.852, 15.334], [9.232, 4.655, 14.367], [0.888, 6.258, 18.263], [5.262, -1.511, 15.934], [6.339, 5.05, 17.928], [3.489, 6.694, 17.946], [-0.832, -1.464, 20.436], [-0.582, 0.161, 16.237], [-0.796, 4.82, 16.512], [3.962, 4.37, 12.467], [3.931, 3.768, 16.887], [4.508, 1.085, 18.393]]}, "run_times": ["melt and quench of 2 cells with the learned potential PET-MAD, 64 runs (167 atoms): 2,798 to 6,594 s each on 4 vCPUs (AMD EPYC, Intel Xeon).", "r²SCAN relaxation, 121 runs (167 atoms): 194 to 1,022 s each on 16 vCPUs (AMD EPYC, Intel Xeon).", "HSE06 single point, 4 runs (167 atoms): 457 to 934 s each on 16 vCPUs (AMD EPYC, Intel Xeon)."]}